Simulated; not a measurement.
{"material": "amorphous Al₄₄Hf₂₅Y₁₇Ti₁₄ oxide", "family": "amorphous high-κ oxides", "design": {"base": "Al", "second": "Hf", "second_percent": 25, "third": "Ti", "third_percent": 14, "fourth": "Y", "fourth_percent": 17, "nitrogen": 0}, "nominal_atomic_percent": {"Al": 16.33, "Hf": 9.28, "O": 62.89, "Ti": 5.19, "Y": 6.31}, "method": "One cell of this glass, which learned potentials quenched from the melt and DFT then relaxed. One cell's values scatter about the glass's. Springs kept the hot anions from pairing. So fast a quench leaves more disorder than a real glass has, and the composition may really crystallise or unmix. VASP then calculated the cells in r²SCAN+rVV10 at one k-point, without spin. A cell counts as relaxed if no force is over 0.15 eV/Å. A learned potential proposes how the ions follow a strain or a field, and directions in which it slides are pinned. That can leave one cell's modulus a fifth too high. The moduli are Voigt's averages, an upper bound. Neighbours are counted within 1.32 times the cation's usual distance to its three nearest anions, and their means are over the cations. The mean bond length averages each kind of bond's median. The formation energy is from the elements' crystals and molecules, whose runs had their own cutoff and k-meshes, with no correction. The electrons' responses are plain r²SCAN's. The spectrum is of independent electrons on a finer mesh, with the empty bands raised by HSE06's shift. Tauc's line is fitted where α is 30,000 to 200,000 per cm, and no gap is given where it ends well below the cells' lowest transitions. The index is at 633 nm, from ε∞ in a finite field, with that spectrum's dispersion.", "check_against_measurements": {"summary": "Against measurements on dense films and bulk glasses of oxides and oxynitrides, this method's mean error, and its root-mean-square error in a change, were: density 1% low and 5% (45 cases); Young's modulus 18% low and 21% (29 cases); index 1% high and 3% (34 cases); dielectric constant κ 3% low and 37% (76 cases); Tauc gap 13% low and 23% (31 cases, and 1 with no value). Over amorphous materials of all sorts, they were 1% high and 2% for 50 bond lengths, and 1% high and 13% for 53 coordination numbers. No formation energy or thermal conductivity was compared.", "properties": {"density": {"bar": "met", "least_change_taken_as_resolved": "12%"}, "Young's modulus": {"bar": "missed, with an error in a change of 21% (23% among films), against a bar of 11% and 64% for predicting no change", "least_change_taken_as_resolved": "26%"}, "refractive index": {"bar": "missed, with an error in a change of 4.1% among films, against a bar of 3.5% and 19% for predicting no change", "least_change_taken_as_resolved": "7%"}, "dielectric constant κ": {"bar": "missed, with an error in a change of 37% (45% among films), against a bar of 15% and 90% for predicting no change", "least_change_taken_as_resolved": "57%"}, "Tauc gap": {"bar": "missed, with an error in a change of 23%, against a bar of 9% and 39% for predicting no change", "least_change_taken_as_resolved": "26%"}, "mean bond length": {"bar": "missed, with an error in a change of 2.7% among films, against a bar of 2% and 22% for predicting no change", "least_change_taken_as_resolved": "4%"}, "mean coordination number": {"bar": "missed, with an error in a change of 13% (15% among films), against a bar of 10% and 69% for predicting no change", "least_change_taken_as_resolved": "17%"}}}, "atoms_in_the_cell": {"Al": 16, "Hf": 9, "O": 61, "Ti": 5, "Y": 6}, "density_g_per_cm3": 5.582, "youngs_modulus_gpa": 145.481, "mean_coordination": 5.583, "mean_bond_length_angstrom": 2.018, "formation_energy_ev_per_atom": -3.494, "bulk_modulus_gpa": 116.481, "shear_modulus_gpa": 56.308, "failures": [], "structure_from_the_learned_potential": {"cubic_cell_side_angstrom": 10.416, "positions_angstrom": {"Al": [[2.801, 4.596, 7.193], [4.837, 10.276, 4.741], [7.777, 4.416, 0.315], [0.861, 2.791, 6.755], [2.667, 2.018, 9.257], [0.256, 4.699, 9.419], [6.692, 3.129, 4.815], [6.089, 2.139, 1.879], [1.993, 5.452, 4.112], [0.894, 9.941, 0.533], [0.787, 7.718, 8.859], [1.206, 7.769, 5.985], [3.406, 0.187, 2.091], [1.227, 10.253, 7.612], [4.6, 6.739, 3.38], [1.808, 8.21, 2.781]], "Hf": [[8.079, 9.985, 9.39], [5.826, 5.59, 6.091], [6.969, 8.734, 5.946], [8.075, 9.693, 2.58], [8.925, 1.074, 5.732], [3.696, 3.049, 4.361], [10.266, 6.407, 1.454], [1.769, 2.934, 1.527], [7.881, 6.275, 3.42]], "O": [[6.289, 3.557, 0.889], [8.248, 5.881, 1.243], [7.625, 1.224, 1.924], [6.333, 2.923, 8.636], [5.148, 3.636, 5.8], [9.555, 5.095, 3.367], [9.533, 2.461, 7.173], [1.196, 6.507, 2.951], [6.159, 6.996, 2.582], [8.908, 3.427, 1.355], [5.151, 9.654, 6.392], [4.413, 6.184, 0.408], [8.97, 4.234, 9.197], [2.47, 7.224, 9.102], [0.823, 4.594, 0.673], [4.853, 8.354, 9.614], [0.212, 0.036, 6.236], [6.763, 4.889, 4.353], [2.914, 1.8, 2.85], [5.058, 7.187, 5.069], [8.997, 7.879, 2.457], [10.275, 6.419, 9.659], [6.83, 5.49, 9.549], [8.135, 9.928, 7.023], [0.271, 2.314, 5.039], [7.582, 4.704, 6.881], [3.579, 3.241, 8.184], [3.314, 9.57, 0.596], [2.34, 3.546, 5.845], [1.259, 8.582, 4.437], [0.62, 9.502, 9.143], [4.217, 5.66, 7.437], [1.14, 4.279, 7.966], [4.927, 0.913, 1.32], [8.177, 8.04, 9.378], [2.238, 8.915, 6.985], [5.596, 2.503, 3.526], [8.336, 2.655, 4.241], [1.357, 1.361, 0.145], [0.129, 1.915, 2.382], [3.762, 5.161, 3.784], [1.641, 1.537, 7.818], [3.866, 0.723, 9.037], [1.528, 3.901, 3.365], [3.239, 3.1, 0.235], [1.57, 9.979, 2.232], [6.847, 9.483, 0.704], [0.014, 7.428, 7.269], [3.716, 9.767, 3.581], [7.1, 2.001, 6.28], [3.957, 1.297, 5.367], [6.442, 7.255, 7.268], [8.066, 7.302, 5.106], [6.281, 0.181, 8.85], [1.972, 6.17, 5.743], [3.416, 7.553, 2.332], [1.144, 7.99, 0.906], [6.559, 9.835, 4.163], [9.491, 10.126, 0.885], [8.658, 1.57, 9.598], [9.273, 0.015, 3.983]], "Ti": [[9.884, 3.287, 3.517], [9.138, 1.701, 0.932], [3.324, 7.605, 0.321], [5.028, 10.205, 10.174], [7.922, 3.184, 7.884]], "Y": [[8.468, 6.41, 8.048], [5.078, 1.601, 7.341], [4.122, 7.927, 7.547], [1.196, 0.373, 4.218], [4.887, 4.331, 9.69], [6.544, 7.244, 0.379]]}}, "structure_relaxed_by_dft": {"cubic_cell_side_angstrom": 10.405, "positions_angstrom": {"Al": [[2.782, 4.605, 7.181], [4.835, 10.264, 4.74], [7.768, 4.406, 0.313], [0.86, 2.787, 6.746], [2.666, 2.01, 9.25], [0.25, 4.686, 9.412], [6.683, 3.127, 4.812], [6.079, 2.133, 1.878], [1.997, 5.444, 4.116], [0.89, 9.928, 0.536], [0.775, 7.706, 8.861], [1.198, 7.767, 5.984], [3.412, 0.181, 2.087], [1.213, 10.246, 7.609], [4.599, 6.752, 3.379], [1.798, 8.194, 2.775]], "Hf": [[8.077, 9.982, 9.356], [5.81, 5.585, 6.084], [6.963, 8.728, 5.949], [8.056, 9.68, 2.571], [8.911, 1.075, 5.71], [3.688, 3.041, 4.355], [10.25, 6.395, 1.456], [1.775, 2.926, 1.522], [7.87, 6.269, 3.416]], "O": [[6.284, 3.552, 0.89], [8.236, 5.865, 1.249], [7.614, 1.226, 1.925], [6.327, 2.913, 8.625], [5.144, 3.625, 5.798], [9.547, 5.095, 3.368], [9.517, 2.466, 7.152], [1.193, 6.491, 2.952], [6.158, 7.015, 2.584], [8.907, 3.424, 1.357], [5.148, 9.644, 6.389], [4.413, 6.172, 0.402], [8.955, 4.217, 9.191], [2.459, 7.216, 9.095], [0.82, 4.574, 0.672], [4.856, 8.335, 9.601], [0.207, 0.044, 6.228], [6.748, 4.887, 4.345], [2.919, 1.794, 2.84], [5.056, 7.195, 5.069], [8.99, 7.87, 2.451], [10.261, 6.405, 9.657], [6.83, 5.483, 9.533], [8.134, 9.923, 7.034], [0.269, 2.315, 5.029], [7.568, 4.699, 6.86], [3.564, 3.243, 8.169], [3.32, 9.548, 0.594], [2.335, 3.547, 5.835], [1.253, 8.569, 4.431], [0.609, 9.489, 9.14], [4.209, 5.654, 7.43], [1.127, 4.283, 7.953], [4.922, 0.912, 1.311], [8.177, 8.036, 9.364], [2.226, 8.913, 6.983], [5.59, 2.499, 3.524], [8.329, 2.666, 4.24], [1.383, 1.345, 0.149], [0.137, 1.908, 2.379], [3.771, 5.168, 3.789], [1.622, 1.54, 7.826], [3.857, 0.713, 9.024], [1.543, 3.895, 3.36], [3.245, 3.092, 0.233], [1.579, 9.965, 2.226], [6.841, 9.478, 0.7], [0.01, 7.427, 7.269], [3.729, 9.748, 3.572], [7.081, 1.987, 6.261], [3.94, 1.289, 5.36], [6.432, 7.249, 7.265], [8.058, 7.295, 5.105], [6.27, 0.176, 8.83], [1.972, 6.163, 5.752], [3.407, 7.54, 2.327], [1.134, 7.983, 0.91], [6.563, 9.833, 4.17], [9.484, 10.121, 0.897], [8.656, 1.56, 9.593], [9.265, 0.026, 3.964]], "Ti": [[9.877, 3.291, 3.508], [9.129, 1.698, 0.939], [3.324, 7.592, 0.317], [5.035, 10.184, 10.159], [7.911, 3.183, 7.864]], "Y": [[8.456, 6.404, 8.033], [5.063, 1.602, 7.332], [4.12, 7.924, 7.531], [1.192, 0.374, 4.209], [4.882, 4.326, 9.667], [6.54, 7.242, 0.373]]}}, "run_times": ["melt and quench on the learned potential PET-MAD-S 1.6 (with VASP's single points, to correct its pressure), 6 runs (97 atoms): 4,482 to 5,100 s each on 4 vCPUs (Intel Xeon).", "r²SCAN+rVV10 relaxation in VASP, 6 runs (97 atoms): 305 to 588 s each on 16 vCPUs (AMD EPYC, Intel Xeon).", "r²SCAN response to a field in VASP, 4 runs (97 atoms): 930 to 1,749 s each on 16 vCPUs (AMD EPYC, Intel Xeon).", "r²SCAN+rVV10 force constants in VASP, 4 runs (97 atoms): 442 to 838 s each on 16 vCPUs (AMD EPYC, Intel Xeon).", "r²SCAN+rVV10 elastic constants in VASP, 6 runs (97 atoms): 875 to 2,171 s each on 16 vCPUs (AMD EPYC, Intel Xeon).", "HSE06 levels in VASP, 4 runs (97 atoms): 175 to 341 s each on 16 vCPUs (AMD EPYC, Intel Xeon).", "r²SCAN optical spectrum in VASP, 4 runs (97 atoms): 626 to 1,189 s each on 16 vCPUs (AMD EPYC)."]}